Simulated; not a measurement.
{"material": "amorphous Ga₂O₃ on Si₃Ge", "family": "amorphous insulators on silicon, germanium and other cubic channels", "design": {"channel": "Si3Ge", "host": "Ga", "guest": null, "share": 0.2, "nitrogen": 0}, "what": "one periodic stack of amorphous Ga₂O₃ and Si₃Ge(001), with two interfaces", "formula": "Ga56Ge24O100Si64", "method": "A stack is periodic, with two abrupt interfaces on Si₃Ge(001), and has no native oxide, interlayer, hydrogen or fixed charge. The insulator has just enough extra anions to take the electrons of the faces' cut bonds. The channel is an unstrained, ordered cell of eight atoms, and not a random alloy. The insulator was melted and quenched between the faces by the learned potential PET-MAD, with every mass set to 25 u, under restraints that keep the channel whole, its back bonds free of anions, the anions apart and the film unpolarised. Then r²SCAN relaxed it for up to about eight steps at one k-point, with the channel's inner planes held, and lined up the two sides by the potentials at their atoms. The insulator's edges are medians over 6 cells of the glass alone, which PET-MAD quenched and r²SCAN relaxed. They are from PBE0 with 1/ε∞ of exact exchange, in one snapshot of PET-MAD's zero-point and 300 K vibrations. The channel's edges are HSE06's at r²SCAN's lattice, with the valence edge raised as spin–orbit coupling raises r²SCAN's. The code is our DFT code, but for the channel's lattice and spin–orbit shift and the glass's ε∞, which are VASP's.", "check_against_measurements": {"summary": "This method failed its check, against internal photoemission from one group on 12 channels and photoemission from seven groups on silicon. Between channels, a change in the insulator's conduction edge over the channel's valence edge was 0.68 eV off (root mean square), where 0.5 was allowed and predicting no change gives 0.70. A change of insulator was 0.69 eV off for electrons, against 0.64, and 0.87 for holes, against 0.92. Without silica, both were about twice as far off as predicting no change. Against internal photoemission, the conduction edges of insulators other than silica lay 0.5 eV too low on silicon, on average, and 0.5 eV too high on germanium. Barriers for holes were 0.7 eV too high on average, and Al₂O₃'s and HfO₂'s on silicon 0.9 to 2.3 eV too high. Nine of the alloy channels weren't compared, SiGe among them. The channel's gap, which the barrier for electrons subtracts, is unchecked, as are the density, the permittivity and the bonds.", "properties": {}}, "caveats": ["The potential feels no long-range field, and it sets where the ions near the interface end up, and so the interface's dipole. Melting eight pairs again in r²SCAN moved their mean barriers by up to 0.7 eV, and the standard errors leave that out.", "A stack has a gap if r²SCAN gives it over 0.3 eV at its one k-point. The others are averaged in, and the mean is unsound if they are the majority.", "By our own rule, a cell is partly crystallised if its cations' strongest Bragg peak is over half a perfect crystal's. Glassy ones have 0.15 to 0.4 of it, and some lie between.", "The hybrid's gaps of these glasses can miss those of real films by about 2 eV either way. Silica's is 9.9 eV against a measured 8.9 (Afanas'ev and Stesmans, 2000)."], "this_stack": {"electron_barrier_ev": -0.11, "hole_barrier_ev": 3.881, "r2scan_gap_at_one_k_point_ev": 0.308}, "mean_of_all_stacks": {"electron_barrier_ev": null, "hole_barrier_ev": null, "percent_with_a_gap": 10.0}, "partly_crystallised": false, "strongest_bragg_peak_of_the_cations": 0.314, "mean_atom_of_the_channel_faces": {"bonds_to_insulator_anions": 2.062, "bonds_to_insulator_cations": 0.0, "bonds_along_the_face": 0.0, "share_with_under_four_bonds": 0.0}, "largest_force_left_ev_angstrom": 0.052, "quench_ps": 14.7, "structure_from_learned_potential": {"lattice_angstrom": [[10.99, 0.0, 0.0], [0.0, 10.99, 0.0], [0.0, 0.0, 32.546]], "sites_fractional": [["Si", 0.019, 0.0153, 0.4247], ["Si", 0.2198, 0.2269, 0.4265], ["Si", 0.9829, 0.4788, 0.4192], ["Si", 0.2685, 0.782, 0.4268], ["Si", 0.4673, 0.9896, 0.4259], ["Si", 0.7802, 0.2733, 0.428], ["Si", 0.502, 0.5786, 0.4363], ["Si", 0.7335, 0.7191, 0.4248], ["Ge", 0.1238, 0.3671, 0.3803], ["Si", 0.369, 0.1294, 0.3827], ["Ge", 0.1217, 0.8738, 0.3822], ["Si", 0.3741, 0.6368, 0.3827], ["Ge", 0.6343, 0.3612, 0.381], ["Si", 0.8752, 0.1261, 0.3838], ["Ge", 0.6178, 0.872, 0.3867], ["Si", 0.8798, 0.6287, 0.3808], ["Si", 0.9963, 0.2453, 0.3377], ["Ge", 0.2498, 0.0011, 0.3383], ["Si", 0.0008, 0.7499, 0.3382], ["Ge", 0.2523, 0.5016, 0.3398], ["Si", 0.4964, 0.2477, 0.3393], ["Ge", 0.7468, 0.9987, 0.3412], ["Si", 0.4998, 0.7529, 0.3386], ["Ge", 0.7516, 0.5012, 0.3383], ["Si", 0.1236, 0.1264, 0.2955], ["Si", 0.3764, 0.3736, 0.2955], ["Si", 0.1236, 0.6264, 0.2955], ["Si", 0.3764, 0.8736, 0.2955], ["Si", 0.6236, 0.1264, 0.2955], ["Si", 0.8764, 0.3736, 0.2955], ["Si", 0.6236, 0.6264, 0.2955], ["Si", 0.8764, 0.8736, 0.2955], ["Si", 0.9986, 0.0014, 0.2542], ["Si", 0.2514, 0.2486, 0.2542], ["Si", 0.9986, 0.5014, 0.2542], ["Si", 0.2514, 0.7486, 0.2542], ["Si", 0.4986, 0.0014, 0.2542], ["Si", 0.7514, 0.2486, 0.2542], ["Si", 0.4986, 0.5014, 0.2542], ["Si", 0.7514, 0.7486, 0.2542], ["Ge", 0.1236, 0.3736, 0.212], ["Si", 0.3764, 0.1264, 0.212], ["Ge", 0.1236, 0.8736, 0.212], ["Si", 0.3764, 0.6264, 0.212], ["Ge", 0.6236, 0.3736, 0.212], ["Si", 0.8764, 0.1264, 0.212], ["Ge", 0.6236, 0.8736, 0.212], ["Si", 0.8764, 0.6264, 0.212], ["Si", 0.9986, 0.2486, 0.1688], ["Ge", 0.2514, 0.0014, 0.1688], ["Si", 0.9986, 0.7486, 0.1688], ["Ge", 0.2514, 0.5014, 0.1688], ["Si", 0.4986, 0.2486, 0.1688], ["Ge", 0.7514, 0.0014, 0.1688], ["Si", 0.4986, 0.7486, 0.1688], ["Ge", 0.7514, 0.5014, 0.1688], ["Si", 0.1236, 0.1264, 0.1266], ["Si", 0.3764, 0.3736, 0.1266], ["Si", 0.1236, 0.6264, 0.1266], ["Si", 0.3764, 0.8736, 0.1266], ["Si", 0.6236, 0.1264, 0.1266], ["Si", 0.8764, 0.3736, 0.1266], ["Si", 0.6236, 0.6264, 0.1266], ["Si", 0.8764, 0.8736, 0.1266], ["Si", 0.0042, 0.9938, 0.0848], ["Si", 0.2535, 0.247, 0.0848], ["Si", 0.0005, 0.4968, 0.0842], ["Si", 0.252, 0.7488, 0.0822], ["Si", 0.4988, 0.9985, 0.0866], ["Si", 0.7515, 0.254, 0.0847], ["Si", 0.4984, 0.5011, 0.0842], ["Si", 0.7601, 0.7438, 0.0863], ["Ge", 0.1258, 0.3679, 0.0421], ["Si", 0.3773, 0.1193, 0.0433], ["Ge", 0.1173, 0.8644, 0.0369], ["Si", 0.3822, 0.626, 0.0398], ["Ge", 0.6228, 0.378, 0.0404], ["Si", 0.886, 0.1291, 0.047], ["Ge", 0.6324, 0.8729, 0.049], ["Si", 0.8784, 0.6217, 0.0414], ["Si", 0.0186, 0.224, 0.0007], ["Ge", 0.2312, 0.0177, 0.9953], ["Si", 0.0159, 0.7105, 0.9938], ["Ge", 0.2395, 0.505, 0.9968], ["Si", 0.5195, 0.2236, 0.0033], ["Ge", 0.7411, 0.0204, 0.0069], ["Si", 0.528, 0.7468, 0.0039], ["Ge", 0.7289, 0.5294, 0.9948], ["O", 0.1111, 0.9076, 0.5497], ["O", 0.6911, 0.287, 0.67], ["O", 0.1155, 0.6205, 0.6865], ["O", 0.3895, 0.5867, 0.8556], ["Ga", 0.8246, 0.6818, 0.7019], ["Ga", 0.1921, 0.2231, 0.523], ["O", 0.194, 0.7169, 0.7566], ["O", 0.0088, 0.1007, 0.8716], ["O", 0.9569, 0.0094, 0.6082], ["O", 0.8684, 0.5149, 0.677], ["O", 0.521, 0.0599, 0.4658], ["O", 0.4771, 0.4457, 0.456], ["Ga", 0.4428, 0.1203, 0.8674], ["Ga", 0.184, 0.4907, 0.5723], ["O", 0.6309, 0.1337, 0.9907], ["Ga", 0.6357, 0.0554, 0.7899], ["Ga", 0.9818, 0.9917, 0.521], ["O", 0.4782, 0.9414, 0.8468], ["O", 0.0379, 0.1467, 0.5341], ["O", 0.4028, 0.3142, 0.6931], ["O", 0.1274, 0.3344, 0.5612], ["O", 0.2928, 0.4798, 0.5221], ["Ga", 0.4109, 0.3879, 0.9292], ["O", 0.7879, 0.9897, 0.9565], ["Ga", 0.5594, 0.8583, 0.5987], ["O", 0.1207, 0.1193, 0.4365], ["O", 0.22, 0.4002, 0.8339], ["O", 0.9391, 0.2804, 0.965], ["O", 0.2295, 0.1093, 0.6117], ["Ga", 0.349, 0.7166, 0.7363], ["O", 0.6779, 0.8916, 0.8011], ["O", 0.2682, 0.9906, 0.9403], ["O", 0.4679, 0.6831, 0.4698], ["O", 0.3419, 0.1476, 0.5364], ["O", 0.0332, 0.5198, 0.6035], ["Ga", 0.2435, 0.5259, 0.6665], ["Ga", 0.9998, 0.4276, 0.6498], ["O", 0.5277, 0.7091, 0.6229], ["O", 0.793, 0.4952, 0.9464], ["O", 0.9544, 0.7427, 0.9504], ["O", 0.3053, 0.2479, 0.7653], ["O", 0.6037, 0.4337, 0.8426], ["Ga", 0.765, 0.7885, 0.5247], ["Ga", 0.5014, 0.6434, 0.898], ["Ga", 0.421, 0.9138, 0.9269], ["O", 0.7652, 0.9832, 0.8709], ["O", 0.4256, 0.3028, 0.8778], ["Ga", 0.9641, 0.242, 0.8484], ["O", 0.5802, 0.1594, 0.8323], ["O", 0.3585, 0.8943, 0.4412], ["O", 0.063, 0.8906, 0.8859], ["O", 0.7252, 0.3871, 0.757], ["O", 0.5186, 0.5569, 0.5458], ["Ga", 0.4555, 0.4349, 0.5107], ["O", 0.4908, 0.031, 0.7631], ["O", 0.7925, 0.1968, 0.5639], ["O", 0.1759, 0.8702, 0.6444], ["O", 0.6463, 0.5956, 0.4267], ["O", 0.47, 0.7622, 0.7727], ["Ga", 0.63, 0.4863, 0.7902], ["Ga", 0.1182, 0.9829, 0.604], ["O", 0.263, 0.4436, 0.9479], ["O", 0.7131, 0.6349, 0.7933], ["Ga", 0.4645, 0.5674, 0.5983], ["O", 0.872, 0.404, 0.5436], ["Ga", 0.3315, 0.925, 0.6627], ["O", 0.0141, 0.5424, 0.807], ["O", 0.3466, 0.7628, 0.5521], ["O", 0.8123, 0.2673, 0.8252], ["Ga", 0.5219, 0.6404, 0.6757], ["Ga", 0.498, 0.1471, 0.511], ["O", 0.3751, 0.566, 0.7045], ["Ga", 0.8824, 0.6542, 0.805], ["O", 0.6335, 0.6596, 0.9851], ["O", 0.5374, 0.488, 0.6425], ["O", 0.1285, 0.6301, 0.8823], ["O", 0.908, 0.7733, 0.6598], ["O", 0.4277, 0.2391, 0.6205], ["O", 0.7049, 0.9415, 0.6129], ["O", 0.4032, 0.7953, 0.6896], ["O", 0.5583, 0.0695, 0.5582], ["Ga", 0.2721, 0.7092, 0.8637], ["O", 0.1166, 0.1277, 0.982], ["Ga", 0.7705, 0.4054, 0.7034], ["Ga", 0.8808, 0.9543, 0.7424], ["Ga", 0.5316, 0.324, 0.6552], ["O", 0.8983, 0.751, 0.8515], ["O", 0.8485, 0.0338, 0.685], ["Ga", 0.3497, 0.099, 0.7437], ["O", 0.4679, 0.8508, 0.976], ["O", 0.2804, 0.0908, 0.8603], ["O", 0.627, 0.7419, 0.8874], ["Ga", 0.1292, 0.8735, 0.7769], ["Ga", 0.3889, 0.9005, 0.8017], ["O", 0.8386, 0.6859, 0.5596], ["O", 0.9391, 0.2785, 0.629], ["O", 0.7471, 0.2307, 0.4744], ["O", 0.2994, 0.5425, 0.6117], ["Ga", 0.0876, 0.5842, 0.7508], ["O", 0.9841, 0.9504, 0.4676], ["Ga", 0.643, 0.7676, 0.763], ["O", 0.2442, 0.8255, 0.825], ["O", 0.3142, 0.08, 0.6881], ["O", 0.5292, 0.0455, 0.9132], ["O", 0.2683, 0.9651, 0.7652], ["Ga", 0.8562, 0.3578, 0.926], ["O", 0.5589, 0.3051, 0.5248], ["O", 0.9764, 0.381, 0.8816], ["Ga", 0.1838, 0.5588, 0.4869], ["O", 0.6528, 0.6348, 0.7106], ["O", 0.2154, 0.7252, 0.4729], ["Ga", 0.4068, 0.4269, 0.8385], ["Ga", 0.851, 0.2518, 0.769], ["Ga", 0.2825, 0.2255, 0.6554], ["O", 0.1275, 0.6191, 0.9855], ["O", 0.9316, 0.655, 0.7473], ["Ga", 0.1673, 0.3212, 0.7864], ["Ga", 0.853, 0.9242, 0.6413], ["Ga", 0.1621, 0.0273, 0.8914], ["O", 0.2477, 0.2779, 0.4728], ["O", 0.7678, 0.8304, 0.7289], ["Ga", 0.8495, 0.1916, 0.6687], ["O", 0.1704, 0.3709, 0.6607], ["O", 0.048, 0.5208, 0.4617], ["Ga", 0.3994, 0.1002, 0.5886], ["Ga", 0.0697, 0.7866, 0.6803], ["O", 0.6025, 0.81, 0.5449], ["O", 0.4298, 0.9537, 0.6168], ["O", 0.7856, 0.0927, 0.7642], ["O", 0.4582, 0.4565, 0.7814], ["Ga", 0.7247, 0.0451, 0.5666], ["O", 0.8979, 0.2865, 0.7137], ["O", 0.1089, 0.6197, 0.5379], ["Ga", 0.1969, 0.776, 0.5305], ["O", 0.0399, 0.8913, 0.7241], ["O", 0.5152, 0.5134, 0.9302], ["O", 0.1891, 0.4474, 0.7472], ["Ga", 0.9591, 0.2657, 0.5696], ["O", 0.7375, 0.2425, 0.9054], ["Ga", 0.704, 0.0721, 0.9177], ["Ga", 0.7368, 0.3072, 0.5238], ["Ga", 0.3604, 0.4023, 0.739], ["Ga", 0.4788, 0.7162, 0.5229], ["Ga", 0.6691, 0.2862, 0.8547], ["Ga", 0.9276, 0.9453, 0.8525], ["Ga", 0.9362, 0.56, 0.5574], ["Ga", 0.089, 0.4873, 0.8556], ["O", 0.019, 0.2534, 0.7933], ["O", 0.7698, 0.7549, 0.471], ["O", 0.9748, 0.9316, 0.7961], ["O", 0.8773, 0.384, 0.4344], ["O", 0.4461, 0.2652, 0.9641], ["O", 0.3713, 0.7659, 0.9054], ["Ga", 0.6365, 0.8725, 0.8563], ["O", 0.8218, 0.9481, 0.5336], ["Ga", 0.0025, 0.737, 0.8975]]}, "structure_after_r2scan": {"lattice_angstrom": [[10.99, 0.0, 0.0], [0.0, 10.99, 0.0], [0.0, 0.0, 32.546]], "sites_fractional": [["Si", 0.0162, 0.0189, 0.4239], ["Si", 0.2183, 0.2295, 0.4252], ["Si", 0.982, 0.4812, 0.4181], ["Si", 0.2677, 0.7835, 0.4258], ["Si", 0.4666, 0.9921, 0.4252], ["Si", 0.7787, 0.2772, 0.4273], ["Si", 0.4994, 0.5857, 0.4358], ["Si", 0.7308, 0.7207, 0.4237], ["Ge", 0.1227, 0.3698, 0.3797], ["Si", 0.3691, 0.1322, 0.3828], ["Ge", 0.1185, 0.8749, 0.3817], ["Si", 0.3715, 0.6385, 0.3814], ["Ge", 0.6353, 0.3606, 0.3794], ["Si", 0.8723, 0.1285, 0.3826], ["Ge", 0.6172, 0.875, 0.3868], ["Si", 0.8791, 0.6311, 0.3805], ["Si", 0.9965, 0.2464, 0.3374], ["Ge", 0.2501, 0.0021, 0.3383], ["Si", 0.0002, 0.7499, 0.3375], ["Ge", 0.2519, 0.5019, 0.339], ["Si", 0.4952, 0.2477, 0.3388], ["Ge", 0.7463, 0.999, 0.3405], ["Si", 0.5006, 0.7544, 0.3386], ["Ge", 0.7523, 0.5027, 0.3382], ["Si", 0.1236, 0.1264, 0.2955], ["Si", 0.3764, 0.3736, 0.2955], ["Si", 0.1236, 0.6264, 0.2955], ["Si", 0.3764, 0.8736, 0.2955], ["Si", 0.6236, 0.1264, 0.2955], ["Si", 0.8764, 0.3736, 0.2955], ["Si", 0.6236, 0.6264, 0.2955], ["Si", 0.8764, 0.8736, 0.2955], ["Si", 0.9986, 0.0014, 0.2542], ["Si", 0.2514, 0.2486, 0.2542], ["Si", 0.9986, 0.5014, 0.2542], ["Si", 0.2514, 0.7486, 0.2542], ["Si", 0.4986, 0.0014, 0.2542], ["Si", 0.7514, 0.2486, 0.2542], ["Si", 0.4986, 0.5014, 0.2542], ["Si", 0.7514, 0.7486, 0.2542], ["Ge", 0.1236, 0.3736, 0.212], ["Si", 0.3764, 0.1264, 0.212], ["Ge", 0.1236, 0.8736, 0.212], ["Si", 0.3764, 0.6264, 0.212], ["Ge", 0.6236, 0.3736, 0.212], ["Si", 0.8764, 0.1264, 0.212], ["Ge", 0.6236, 0.8736, 0.212], ["Si", 0.8764, 0.6264, 0.212], ["Si", 0.9986, 0.2486, 0.1688], ["Ge", 0.2514, 0.0014, 0.1688], ["Si", 0.9986, 0.7486, 0.1688], ["Ge", 0.2514, 0.5014, 0.1688], ["Si", 0.4986, 0.2486, 0.1688], ["Ge", 0.7514, 0.0014, 0.1688], ["Si", 0.4986, 0.7486, 0.1688], ["Ge", 0.7514, 0.5014, 0.1688], ["Si", 0.1236, 0.1264, 0.1266], ["Si", 0.3764, 0.3736, 0.1266], ["Si", 0.1236, 0.6264, 0.1266], ["Si", 0.3764, 0.8736, 0.1266], ["Si", 0.6236, 0.1264, 0.1266], ["Si", 0.8764, 0.3736, 0.1266], ["Si", 0.6236, 0.6264, 0.1266], ["Si", 0.8764, 0.8736, 0.1266], ["Si", 0.0022, 0.9952, 0.0849], ["Si", 0.2521, 0.2484, 0.0843], ["Si", 0.9996, 0.4971, 0.0843], ["Si", 0.2509, 0.7494, 0.0823], ["Si", 0.498, 0.9992, 0.0864], ["Si", 0.7504, 0.2545, 0.0847], ["Si", 0.498, 0.5006, 0.0839], ["Si", 0.7584, 0.7461, 0.0863], ["Ge", 0.1232, 0.3692, 0.041], ["Si", 0.3774, 0.1212, 0.0427], ["Ge", 0.1158, 0.8664, 0.037], ["Si", 0.3802, 0.6265, 0.04], ["Ge", 0.6219, 0.3767, 0.0396], ["Si", 0.8824, 0.1286, 0.0466], ["Ge", 0.6306, 0.8741, 0.0479], ["Si", 0.8774, 0.6228, 0.0417], ["Si", 0.014, 0.2241, 0.0006], ["Ge", 0.2278, 0.0213, 0.9969], ["Si", 0.0144, 0.7124, 0.9949], ["Ge", 0.2372, 0.5092, 0.9971], ["Si", 0.5189, 0.223, 0.0018], ["Ge", 0.7402, 0.0204, 0.0058], ["Si", 0.5264, 0.7444, 0.0041], ["Ge", 0.7294, 0.5302, 0.9957], ["O", 0.1055, 0.9129, 0.5481], ["O", 0.6862, 0.2941, 0.6683], ["O", 0.109, 0.6259, 0.6857], ["O", 0.3798, 0.589, 0.8547], ["Ga", 0.8202, 0.6891, 0.7015], ["Ga", 0.1883, 0.2287, 0.5225], ["O", 0.1857, 0.7246, 0.7553], ["O", 0.0034, 0.1024, 0.871], ["O", 0.9509, 0.0126, 0.6053], ["O", 0.8578, 0.5243, 0.6766], ["O", 0.5185, 0.0603, 0.4657], ["O", 0.4692, 0.4548, 0.4557], ["Ga", 0.4362, 0.122, 0.8663], ["Ga", 0.1784, 0.4961, 0.5725], ["O", 0.6295, 0.1327, 0.9872], ["Ga", 0.6278, 0.0638, 0.786], ["Ga", 0.9759, 0.9982, 0.5208], ["O", 0.4721, 0.9511, 0.8425], ["O", 0.0325, 0.1537, 0.532], ["O", 0.3961, 0.3208, 0.6925], ["O", 0.1229, 0.3407, 0.5599], ["O", 0.2877, 0.4831, 0.5213], ["Ga", 0.408, 0.3899, 0.9289], ["O", 0.7853, 0.9879, 0.9551], ["Ga", 0.5555, 0.865, 0.5983], ["O", 0.1209, 0.1199, 0.4339], ["O", 0.2121, 0.4023, 0.8342], ["O", 0.9354, 0.2743, 0.9634], ["O", 0.2239, 0.1146, 0.6099], ["Ga", 0.3414, 0.7207, 0.7352], ["O", 0.6674, 0.8999, 0.7984], ["O", 0.2618, 0.9894, 0.9417], ["O", 0.4742, 0.6946, 0.4684], ["O", 0.3385, 0.1537, 0.5353], ["O", 0.0261, 0.5249, 0.6024], ["Ga", 0.2382, 0.5318, 0.6661], ["Ga", 0.9935, 0.4362, 0.6502], ["O", 0.5237, 0.7154, 0.6218], ["O", 0.7891, 0.4945, 0.9467], ["O", 0.9482, 0.7458, 0.9521], ["O", 0.297, 0.2504, 0.7647], ["O", 0.5969, 0.4361, 0.8421], ["Ga", 0.7585, 0.7965, 0.5232], ["Ga", 0.4972, 0.6469, 0.8959], ["Ga", 0.4141, 0.9158, 0.9283], ["O", 0.7591, 0.9877, 0.8701], ["O", 0.419, 0.3035, 0.877], ["Ga", 0.956, 0.2433, 0.8481], ["O", 0.5723, 0.1633, 0.8305], ["O", 0.3554, 0.8977, 0.4388], ["O", 0.0556, 0.893, 0.8875], ["O", 0.7179, 0.3922, 0.7566], ["O", 0.5125, 0.5628, 0.545], ["Ga", 0.4499, 0.4395, 0.5106], ["O", 0.5058, 0.0615, 0.7494], ["O", 0.7893, 0.2021, 0.5621], ["O", 0.1705, 0.8768, 0.6434], ["O", 0.6437, 0.597, 0.4246], ["O", 0.4608, 0.7674, 0.7722], ["Ga", 0.623, 0.4908, 0.79], ["Ga", 0.1134, 0.9882, 0.603], ["O", 0.2622, 0.4486, 0.9478], ["O", 0.7066, 0.6396, 0.7926], ["Ga", 0.4609, 0.5724, 0.5982], ["O", 0.8678, 0.4103, 0.5417], ["Ga", 0.3257, 0.9323, 0.6621], ["O", 0.0076, 0.5477, 0.8077], ["O", 0.3417, 0.7719, 0.5498], ["O", 0.8054, 0.2727, 0.8247], ["Ga", 0.5143, 0.6492, 0.6753], ["Ga", 0.4944, 0.1515, 0.5103], ["O", 0.3685, 0.571, 0.7044], ["Ga", 0.8756, 0.6586, 0.8051], ["O", 0.6299, 0.6563, 0.9845], ["O", 0.532, 0.4945, 0.6427], ["O", 0.1171, 0.6306, 0.8837], ["O", 0.9049, 0.7808, 0.6596], ["O", 0.4208, 0.2456, 0.6199], ["O", 0.7013, 0.9465, 0.6121], ["O", 0.3947, 0.8007, 0.6887], ["O", 0.5547, 0.0756, 0.5574], ["Ga", 0.2605, 0.7064, 0.8659], ["O", 0.1143, 0.1297, 0.9816], ["Ga", 0.7631, 0.4113, 0.7029], ["Ga", 0.8774, 0.9624, 0.742], ["Ga", 0.5253, 0.3291, 0.6552], ["O", 0.8931, 0.7561, 0.8517], ["O", 0.8487, 0.0414, 0.6839], ["Ga", 0.3496, 0.103, 0.743], ["O", 0.469, 0.8463, 0.9746], ["O", 0.2735, 0.0896, 0.8622], ["O", 0.6196, 0.7439, 0.8813], ["Ga", 0.1235, 0.8809, 0.776], ["Ga", 0.3729, 0.8868, 0.805], ["O", 0.8364, 0.6949, 0.557], ["O", 0.9328, 0.2872, 0.6278], ["O", 0.7434, 0.235, 0.4732], ["O", 0.2946, 0.5488, 0.6109], ["Ga", 0.0814, 0.5891, 0.7509], ["O", 0.9812, 0.9559, 0.4669], ["Ga", 0.6371, 0.7724, 0.7612], ["O", 0.2302, 0.8202, 0.8262], ["O", 0.3007, 0.0848, 0.6879], ["O", 0.5241, 0.042, 0.9111], ["O", 0.2711, 0.9686, 0.7673], ["Ga", 0.8503, 0.3568, 0.9264], ["O", 0.5555, 0.3106, 0.5225], ["O", 0.9681, 0.3819, 0.8814], ["Ga", 0.1791, 0.5626, 0.487], ["O", 0.643, 0.6522, 0.7109], ["O", 0.2149, 0.7269, 0.4711], ["Ga", 0.4009, 0.429, 0.8383], ["Ga", 0.8457, 0.2581, 0.7686], ["Ga", 0.275, 0.2314, 0.6552], ["O", 0.1266, 0.6235, 0.9841], ["O", 0.9257, 0.6594, 0.7476], ["Ga", 0.161, 0.3242, 0.7864], ["Ga", 0.8498, 0.9308, 0.6407], ["Ga", 0.1541, 0.0295, 0.8934], ["O", 0.243, 0.2812, 0.4715], ["O", 0.7679, 0.8371, 0.729], ["Ga", 0.8425, 0.1996, 0.6678], ["O", 0.1646, 0.3772, 0.6598], ["O", 0.0467, 0.5231, 0.4603], ["Ga", 0.3937, 0.107, 0.5882], ["Ga", 0.0662, 0.7931, 0.6802], ["O", 0.5977, 0.8163, 0.5441], ["O", 0.4259, 0.9605, 0.6163], ["O", 0.7848, 0.0984, 0.7639], ["O", 0.4516, 0.4587, 0.7813], ["Ga", 0.721, 0.0513, 0.5664], ["O", 0.8913, 0.294, 0.7132], ["O", 0.1046, 0.6257, 0.5368], ["Ga", 0.1903, 0.7804, 0.5301], ["O", 0.0375, 0.9014, 0.7236], ["O", 0.5124, 0.5152, 0.9268], ["O", 0.1827, 0.4524, 0.7479], ["Ga", 0.9552, 0.2723, 0.5691], ["O", 0.7311, 0.2431, 0.9047], ["Ga", 0.6971, 0.0742, 0.9185], ["Ga", 0.7332, 0.313, 0.5228], ["Ga", 0.3536, 0.4054, 0.739], ["Ga", 0.4748, 0.7216, 0.5223], ["Ga", 0.6615, 0.2878, 0.8542], ["Ga", 0.9222, 0.9478, 0.8527], ["Ga", 0.9291, 0.5657, 0.5572], ["Ga", 0.0806, 0.4883, 0.8561], ["O", 0.0121, 0.2573, 0.793], ["O", 0.7674, 0.7575, 0.4696], ["O", 0.9713, 0.9367, 0.7965], ["O", 0.8756, 0.3872, 0.433], ["O", 0.4473, 0.265, 0.962], ["O", 0.3681, 0.7712, 0.9034], ["Ga", 0.6299, 0.882, 0.854], ["O", 0.8143, 0.9563, 0.5311], ["Ga", 0.9926, 0.7404, 0.8991]]}, "definitions": "The barrier for holes is the channel's valence edge less the insulator's, and that for electrons is the insulator's conduction edge less the channel's. By our own rule, the glass's valence edge passes over one filled level for every 20 anions, which in oxides usually puts it 0.2 to 0.7 eV under the highest, and with nitrogen can put it further. Its conduction edge passes over up to as many empty levels that are spread over fewer than ten atoms.", "notes_on_the_results": {"why_null": "Most of this design's stacks have no gap, so charge can cross their interfaces and pin the line-up. The mean barriers are left null, as are those of each stack with no gap."}, "run_times": ["r²SCAN and HSE06 on the channel's crystal in our DFT code (8 atoms): 120 s on 16 vCPUs (Intel Xeon).", "melt, quench and vibrations of the glass with PET-MAD, 6 runs (125 atoms): 2,142 to 2,286 s each on 4 vCPUs (AMD EPYC).", "r²SCAN relaxation of the glass in our DFT code, 6 runs (125 atoms): 135 to 645 s each on 16 vCPUs (AMD EPYC, Intel Xeon).", "levels of the glass in our DFT code, once with HSE06 and twice with dielectric-dependent PBE0, 6 runs (125 atoms): 434 to 827 s each on 16 vCPUs (AMD EPYC).", "melt and quench of the insulator on the channel with PET-MAD, 10 runs (244 atoms): 717 to 1,401 s each on 16 vCPUs (AMD EPYC, Intel Xeon).", "r²SCAN relaxation of the stack in our DFT code, 10 runs (244 atoms): 132 to 414 s each on 16 vCPUs (AMD EPYC, Intel Xeon)."]}